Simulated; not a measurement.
{"formula": "BaCuCr2O8", "space_group": "P-1", "property": "orbital make-up of the electronic states", "method": {"name": "r²SCAN+U (U = 3 eV on Cu and 1 eV on Cr), with Löwdin's projections of the states", "program": "our DFT code", "known_error": "In our tests on eleven compounds of Cr to Ni, VASP's U, which acts on other orbitals than our DFT code's, gave the d states 1 to 9 points more of the valence edge, in one made the lowest empty state another band's, and moved the d states' centre up by up to 0.4 eV and the anion's p down by up to 0.6 in the five where those were compared, while another choice of orbitals often changes a share by 10 to 60% of itself."}, "notes": ["Our DFT code projects the states on free atoms' orbitals, made orthogonal by Löwdin's method, and our own script averages over energy, so counts and shares are approximate.", "A shell's centre is the mean energy of the middle 80% of its filled states, over all its element's atoms, and its marks are the means around their 10% and 90% points. Its count includes its share of the bonds, so a formally empty shell has one too.", "What a shell has below the lowest energy that is counted, as in the 2s bands of N, O and F, is left out, so its count can be short.", "Energies are from the valence-band top, and states are counted down to −12 eV, or −17 for Ba 5p. A shell may have gaps between its marks, so its centre is a mean and needn't be a level. Weight in a distant band can pull a mark far out, and the centre too.", "The U lowers the filled states of the shell that it acts on and raises the empty ones, so these figures depend on its size.", "The shares of the highest filled and the lowest empty state are means over any states that are degenerate with them. Those within 0.3 eV can differ, since a flatter band nearby can outweigh that state.", "The rest of the states lies in shells that aren't named, such as most elements' outer s, or in no orbital, as between the atoms. Most metals' empty p shells aren't projected on, so their neighbours' counts and shares take in part of that weight.", "The empty d shell of Ba is projected on for the shares, and not for the counts.", "The d shell of Ba is wide enough to take in part of the neighbours' states, so its weight in the filled states can be too high.", "These states are calculated without spin–orbit coupling, which would split Ba 5p.", "The remaining notes are on the crystal's structure and ground state.", "In our tests on ten oxides and oxychlorides of divalent Cu, the gap in r²SCAN with a U missed measured ones by 0.4 eV on average, and was from 1.0 too narrow to 0.4 too wide.", "r²SCAN+U can choose the wrong magnetic order, or give one to a crystal that really has none.", "With a U, an order of the d orbitals can distort a crystal far more than it really does."], "caution": "The crystal's structure or ground state is in some doubt; see the notes after the results.", "values": {"filled_shells": {"Ba 5p": {"electrons_per_atom": 5.9, "centre_eV": -10.65, "lower_mark_eV": -10.7, "upper_mark_eV": -10.0}, "Cu 3d": {"electrons_per_atom": 9.1, "centre_eV": -3.16, "lower_mark_eV": -5.2, "upper_mark_eV": -1.0}, "Cr 3d": {"electrons_per_atom": 3.9, "centre_eV": -3.94, "lower_mark_eV": -5.0, "upper_mark_eV": -2.5}, "O 2p": {"electrons_per_atom": 4.8, "centre_eV": -2.48, "lower_mark_eV": -4.7, "upper_mark_eV": -0.7}}, "shares_within_0.3_eV_of_the_valence_band_top_percent": {"O 2p": 71, "Cu 3d": 24, "Cr 3d": 2, "the rest": 3}, "shares_within_0.3_eV_of_the_conduction_band_bottom_percent": {"Cu 3d": 49, "O 2p": 24, "Cr 3d": 22, "Ba 5d": 1, "the rest": 5}, "shares_of_the_highest_filled_state_percent": {"O 2p": 65, "Cu 3d": 31, "Cr 3d": 1, "the rest": 3}, "shares_of_the_lowest_empty_state_percent": {"Cu 3d": 48, "Cr 3d": 23, "O 2p": 23, "Ba 5d": 1, "the rest": 5}, "other_spins_edge_below_the_valence_band_top_eV": 0.13, "other_spins_edge_above_the_conduction_band_bottom_eV": 0.76, "top_and_bottom_have_opposite_spins": false}, "structure": {"cell": {"a": 4.96, "b": 4.991, "c": 7.788, "alpha": 88.65, "beta": 71.93, "gamma": 62.09}, "sites": [["Ba", "1a", 0, 0, 0], ["Cu", "1g", 0, 0.5, 0.5], ["Cr", "2i", 0.4969, 0.2611, 0.7303], ["O", "2i", 0.1468, 0.7479, 0.3373], ["O", "2i", 0.2225, 0.5376, 0.6596], ["O", "2i", 0.3578, 0.3293, 0.9544], ["O", "2i", 0.4665, 0.0686, 0.3226]], "relaxed_in": "r²SCAN+U (U = 3 eV on Cu and 1 eV on Cr)", "starting_structure": "a calculated one from the Alexandria database"}, "ground_state": {"method": "r²SCAN+U", "program": "our DFT code", "energy_above_hull_meV_per_atom": 35, "magnetic_order": "ferromagnetic", "kind_of_order_is_decided_in_this_method": false}, "notes_on_the_results": {"notes": ["The highest energy at which Ba 5p holds most of the states is −10.44 eV, and the next band begins 4.35 eV above that.", "The remaining notes are on the crystal's structure and ground state.", "The crystal's relaxation began in space group R-3 with 12 atoms in the primitive cell, and didn't keep that symmetry.", "The magnetic order is undecided, since the lowest states are too close to rank with confidence.", "The electrons with a U may settle in several states, and this is the lowest that a search found in this cell."]}, "run_times": {"this_property": ["Our DFT code, r²SCAN+U single point with density of states, 2 runs (12 atoms, 144 k-points, 1,456-point k-mesh for the density of states, spin-polarised): 73 s to 2.0 min each on 16 vCPUs (AMD EPYC).", "Of these, the runs added for the analysis of the shells (methods run: r²SCAN+U) used 32 vCPU-minutes.", "Of these, the runs added for the analysis of the band edges (methods run: r²SCAN+U) used 19 vCPU-minutes.", "A calculation may also rest on runs that weren't added for it."]}}